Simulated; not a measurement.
{"property": "formation energy and charge levels of a defect in a 2D semiconductor or insulator", "host": "monolayer WSe₂ (2H)", "formula": "WSe2", "defect": "Ir on a site of W", "symbol": "Ir_W", "series": ["Atoms on a site of W, in monolayer WSe₂, with what is put in changing", "Monolayers with Ir on the site of a cation, with the host changing"], "method": "Plane-wave PAW DFT in our DFT code, on a free-standing monolayer that repeats only in its plane, with no symmetry and no vibrations. r²SCAN+rVV10 made 87 rough relaxations in a cell of 48 sites at one k-point, from different sites, remade bonds, random moves and net spins, and from the lowest neutral shapes among 120 relaxations in the learned potential PET-MAD and in another. r²SCAN+rVV10 relaxed the lowest few at each charge in the main cell of 108 sites at Γ, and HSE06, which has no dispersion here, relaxed the lowest few of those, and each charge's shape at the next. r²SCAN+rVV10 also tried HSE06's lowest. rev-vdW-DF2 relaxed only r²SCAN+rVV10's lowest, or failing that HSE06's. Each of these three functionals has its own lattice, which is held. Forces were brought under 0.025 eV/Å. The charges from −2 to +2 were tried. The screened hybrid is a single point on HSE06's structure. It is r²SCAN with a share of exact exchange that follows the sheet's calculated screening, from 6% at short range to 100% at long range. Spin–orbit coupling is only in the values that name it, which are single points with any moment along the normal. Each listed charge's lowest state in the main cell was tested by our DFT code's search for lower electronic states. A charged cell is corrected to a lone defect by our own form of the dielectric-slab correction (after Komsa and others, Phys. Rev. X 4, 031044), with r²SCAN+rVV10's static polarisabilities and the far atoms' potentials.", "lab_check_and_known_error": "This kind missed its lab check for levels, sites and ionisation energies, and passed it for the type of doping. The levels were measured by tunnelling in Mo and W dichalcogenides on substrates, while these sheets are free, and are themselves uncertain by 0.1 to 0.35 eV. With spin–orbit shifts added, HSE06's one-electron levels missed 21 measured depths by 0.30 eV on average (14% of the gap, against a mark of 10%), mostly by being shallower, and ordered 87% of clearly different pairs rightly. Its charge transition levels missed 12 by 0.29 eV (15%), the screened hybrid's by 0.27 (14%), and both ordered only 55% rightly. HSE06 had the measured type of doping in 24 of 26 cases, and the site, shape or spin in 10 of 14, some of them measured on thicker crystals, and two hosts' ionisation energies missed by 3% on average. Before doubtful measurements were set aside those were 25 of 29, 10 of 15 and, for three hosts, 6%. No formation energy was checked against a measurement. In r²SCAN+rVV10, and mostly in Mo and W dichalcogenides, a cell about twice as large moved formation energies and levels by 0.02 eV on average (under 1% of the mean energy or gap), though a shallow carrier's can move by 0.2. In that functional VASP repeated 49 formation energies to 0.02 eV on average (0.7% of their mean size), and 99 levels to under 0.01 eV (0.3% of the gap). In 59 cases from across this kind, a search with three times the starts found an HSE06 state that was over 0.1 eV lower (4% of a typical gap) at 10 of 195 charges, by up to 0.85 eV, though at none in a Mo or W dichalcogenide.", "definitions": "A defect counts as named while its guests stay near their sites and no other atom leaves its own by most of a bond. Other defects of the same atoms, such as swaps, weren't searched in full. Charge transition levels are thermodynamic, between the lowest shapes and spins found at each charge, and include the weakly screened energy of charging a sheet in vacuum. Of the band gaps, only the screened hybrid's and G₀W₀'s have that energy too, so a level just beyond another method's edge (a negative depth) can be inside a free sheet's gap. The screened hybrid's depths can be a few tenths of an eV too large, as its gap is mostly wider than G₀W₀'s and lacks spin–orbit coupling. A substrate or a dielectric would narrow the gap, and make donors and acceptors shallower. A carrier spreads over the cell if its mean weight on the outer half of the atoms is over 60% of that on all. A charge that is only such a carrier isn't counted, and a method that doesn't hold a charge has no value for its levels. A defect that is positive at mid-gap acts as a donor, and one that is negative as an acceptor, while a neutral one may still be a deep trap. There two charges are given where a level lies within 0.1 eV, and a neutral defect's spread carrier counts as given up. The screening length is 2π times the in-plane polarisability. One-electron levels are Kohn–Sham eigenvalues above that method's valence band, aligned by the far atoms with no charge correction. They're among the ten bands on either side of the last filled one, less those that spread over the cell. Without spin or spin–orbit coupling each holds two electrons. HSE06's solid reservoirs have r²SCAN+rVV10's cells, which are scaled to its own minimum unless they hold layers, chains or molecules. In a limit that is rich in one of the host's elements, the monolayer sets the other's, and no further compound is considered. A method in which the monolayer is unstable against its elements has no such limits. Heights count from the bent sheet, and nearest atoms are in Å from the defect's middle, with z along the normal. Moments are Hirshfeld's. A small v is a vacancy.", "notes": ["HSE06 suits metals poorly, so its formation energies that rest on metallic Ir are less sure, though the levels don't rest on that. In HSE06, r²SCAN+rVV10 and rev-vdW-DF2 that metal has a cohesion of about 6.4, 7.6 and 7.7 eV an atom."], "host_values": {"lattice_constants_Å": {"HSE06": [3.287], "r²SCAN+rVV10": [3.299], "rev-vdW-DF2": [3.304]}, "bonds_in_HSE06_Å": {"W–Se": [2.52]}, "band_gap_eV": {"HSE06": 2.08, "screened hybrid": 2.58, "r²SCAN+rVV10": 1.7, "rev-vdW-DF2": 1.6, "r²SCAN+rVV10 with spin–orbit coupling": 1.41, "G₀W₀ from r²SCAN, on HSE06's structure": 2.35}, "valence_band_from_the_vacuum_eV": {"HSE06": -5.47, "screened hybrid": -5.77, "r²SCAN+rVV10": -5.34, "rev-vdW-DF2": -5.31, "r²SCAN+rVV10 with spin–orbit coupling": -5.09}, "static_screening_length_in_r²SCAN+rVV10_Å": 44.1, "formation_energy_eV_per_formula_unit": {"HSE06": -1.94, "r²SCAN+rVV10": -1.62, "rev-vdW-DF2": -1.48}}, "formation_energy_when_neutral_eV": {"from fcc Ir and bcc W": {"HSE06": 3.16, "r²SCAN+rVV10": 3.27, "rev-vdW-DF2": 3.16}, "on the two limits": "They are lower bounds, since a guest's own compounds with the host's elements may form first, which can raise them by several eV.", "W-rich, with Ir from fcc Ir": {"HSE06": 3.16, "r²SCAN+rVV10": 3.27, "rev-vdW-DF2": 3.16}, "Se-rich, with Ir from fcc Ir": {"HSE06": 1.22, "r²SCAN+rVV10": 1.64, "rev-vdW-DF2": 1.68}}, "charge_with_the_Fermi_level_at_mid_gap": {"HSE06": "0", "screened hybrid": "0", "r²SCAN+rVV10": "0", "rev-vdW-DF2": "0"}, "charges_stable_within_the_gap": {"HSE06": [1, 0, -1], "screened hybrid": [1, 0, -1]}, "charge_transition_levels": [{"transition": "(+2/+1)", "from_the_vacuum_eV": {"HSE06": -5.8, "screened hybrid": -5.78, "r²SCAN+rVV10": -5.78, "rev-vdW-DF2": -5.86, "r²SCAN+rVV10 with spin–orbit coupling": -5.77}, "above_the_valence_band_eV": {"HSE06": -0.32, "screened hybrid": -0.01, "r²SCAN+rVV10": -0.44, "rev-vdW-DF2": -0.55, "r²SCAN+rVV10 with spin–orbit coupling": -0.68}, "below_the_conduction_band_eV": {"HSE06": 2.4, "screened hybrid": 2.59, "r²SCAN+rVV10": 2.14, "rev-vdW-DF2": 2.15, "r²SCAN+rVV10 with spin–orbit coupling": 2.09}}, {"transition": "(+1/0)", "from_the_vacuum_eV": {"HSE06": -4.7, "screened hybrid": -4.73, "r²SCAN+rVV10": -4.76, "rev-vdW-DF2": -4.78, "r²SCAN+rVV10 with spin–orbit coupling": -4.78}, "above_the_valence_band_eV": {"HSE06": 0.77, "screened hybrid": 1.03, "r²SCAN+rVV10": 0.58, "rev-vdW-DF2": 0.53, "r²SCAN+rVV10 with spin–orbit coupling": 0.31}, "below_the_conduction_band_eV": {"HSE06": 1.3, "screened hybrid": 1.54, "r²SCAN+rVV10": 1.12, "rev-vdW-DF2": 1.07, "r²SCAN+rVV10 with spin–orbit coupling": 1.1}}, {"transition": "(0/-1)", "from_the_vacuum_eV": {"HSE06": -4.05, "screened hybrid": -4.1, "r²SCAN+rVV10": -4.13, "rev-vdW-DF2": -4.17, "r²SCAN+rVV10 with spin–orbit coupling": -4.12}, "above_the_valence_band_eV": {"HSE06": 1.43, "screened hybrid": 1.67, "r²SCAN+rVV10": 1.21, "rev-vdW-DF2": 1.14, "r²SCAN+rVV10 with spin–orbit coupling": 0.97}, "below_the_conduction_band_eV": {"HSE06": 0.65, "screened hybrid": 0.91, "r²SCAN+rVV10": 0.49, "rev-vdW-DF2": 0.46, "r²SCAN+rVV10 with spin–orbit coupling": 0.44}}, {"transition": "(-1/-2)", "from_the_vacuum_eV": {"HSE06": -3.04, "screened hybrid": -3.1, "r²SCAN+rVV10": -3.15, "rev-vdW-DF2": -3.15, "r²SCAN+rVV10 with spin–orbit coupling": -3.15}, "above_the_valence_band_eV": {"HSE06": 2.43, "screened hybrid": 2.67, "r²SCAN+rVV10": 2.2, "rev-vdW-DF2": 2.16, "r²SCAN+rVV10 with spin–orbit coupling": 1.94}, "below_the_conduction_band_eV": {"HSE06": -0.36, "screened hybrid": -0.09, "r²SCAN+rVV10": -0.5, "rev-vdW-DF2": -0.56, "r²SCAN+rVV10 with spin–orbit coupling": -0.53}}], "agreement_of_the_methods": "HSE06, r²SCAN+rVV10 and rev-vdW-DF2 agree on the sign of the formation energy from the elements, and span 0.11 eV, or 3% of the largest. HSE06, screened hybrid, r²SCAN+rVV10 and rev-vdW-DF2 agree on its charge at mid-gap. From the vacuum, the 4 functionals' (+2/+1) levels span 0.08 eV, or 4% of HSE06's gap. From the vacuum, the 4 functionals' (+1/0) levels span 0.08 eV, or 4% of HSE06's gap. From the vacuum, the 4 functionals' (0/-1) levels span 0.12 eV, or 6% of HSE06's gap. From the vacuum, the 4 functionals' (-1/-2) levels span 0.11 eV, or 5% of HSE06's gap.", "states": [{"charge": 2, "method": "HSE06", "net_spin_μB": 1, "structure": "One Ir lies 0.22 Å sideways from a site of W, with 6 Se at 2.45 (×2) and 2.52 (×4) Å and 6 W at 3.14 (×2), 3.31 (×2) and 3.58 (×2) Å.", "largest_moments_μB": ["W 0.36", "W 0.36", "Ir 0.09"], "Bader_charges_e": ["Ir -0.03"], "one_electron_levels_in_the_gap_eV": {"HSE06": ["0.03: up, filled, 63% on W, 32% on Se, 5% on Ir", "1.18: up, empty, 54% on W, 31% on Se, 15% on Ir", "1.38: up, empty, 46% on W, 39% on Se, 15% on Ir", "1.61: up, empty, 64% on Se, 28% on Ir, 8% on W", "2.02: up, empty, 60% on Se, 30% on Ir, 10% on W", "1.04: down, empty, 59% on W, 33% on Se, 8% on Ir", "1.20: down, empty, 56% on W, 30% on Se, 14% on Ir", "1.46: down, empty, 42% on W, 41% on Se, 17% on Ir", "1.65: down, empty, 64% on Se, 28% on Ir, 8% on W", "2.06: down, empty, 60% on Se, 30% on Ir, 11% on W"], "r²SCAN+rVV10 with spin–orbit coupling": ["0.42: empty", "0.50 (×2): empty", "0.76: empty", "0.83: empty", "0.93 (×2): empty", "1.32 (×3): empty", "1.39: empty"]}, "charge_correction_eV": 2.95, "nearest_atoms": ["Ir 0.00 0.00 0.00", "Se 1.57 -1.18 1.58", "Se 1.57 -1.18 -1.58", "Se -1.57 -1.18 1.58", "Se -1.57 -1.18 -1.58", "Se 0.00 1.78 1.68", "Se 0.00 1.78 -1.68", "W -1.63 2.68 0.00", "W 1.63 2.68 0.00", "W 3.30 -0.23 0.00", "W -3.30 -0.23 0.00", "W -1.66 -3.18 0.00", "W 1.66 -3.18 0.00"]}, {"charge": 1, "method": "HSE06", "net_spin_μB": 0, "structure": "One Ir lies 0.33 Å sideways from a site of W, with 6 Se at 2.43 (×2) and 2.52 (×4) Å and 4 W at 3.05 (×2) and 3.29 (×2) Å.", "Bader_charges_e": ["Ir -0.03"], "one_electron_levels_in_the_gap_eV": {"HSE06": ["0.32: filled, 63% on W, 32% on Se, 5% on Ir", "1.35: empty, 54% on W, 31% on Se, 15% on Ir", "1.74 (×2): empty, 54% on Se, 26% on W, 20% on Ir"], "r²SCAN+rVV10 with spin–orbit coupling": ["0.18 (×2): filled", "0.66 (×2): empty", "1.01 (×2): empty", "1.07 (×2): empty"]}, "charge_correction_eV": 0.75, "nearest_atoms": ["Ir 0.00 0.00 0.00", "Se 1.51 -1.29 1.55", "Se -1.51 -1.29 1.55", "Se -1.51 -1.29 -1.55", "Se 1.51 -1.29 -1.56", "Se 0.00 1.73 1.71", "Se 0.00 1.73 -1.71", "W -1.62 2.59 0.00", "W 1.62 2.59 0.00", "W 3.27 -0.34 0.00", "W -3.27 -0.34 0.00", "W 1.59 -3.33 0.00", "W -1.59 -3.33 0.00"], "next_states_found": [{"higher_by_eV": {"HSE06": 0.18}, "net_spin_μB": 2, "structure": "One Ir lies 0.21 Å sideways from a site of W, with 6 Se at 2.48 (×4) and 2.52 (×2) Å and 6 W at 3.14 (×2), 3.40 (×2) and 3.53 (×2) Å."}, {"higher_by_eV": {"HSE06": 0.2}, "net_spin_μB": 0, "structure": "One Ir lies 0.21 Å sideways from a site of W, with 6 Se at 2.48 (×4) and 2.52 (×2) Å and 6 W at 3.14 (×2), 3.40 (×2) and 3.54 (×2) Å. Its moments are opposed (a broken-symmetry state), so this isn't a true gap between multiplets."}]}, {"charge": 0, "method": "HSE06", "net_spin_μB": 1, "structure": "One Ir lies 0.33 Å sideways from a site of W, with 6 Se at 2.44 (×2), 2.49 (×2) and 2.52 (×2) Å and 4 W at 3.02, 3.13, 3.24 and 3.46 Å.", "largest_moments_μB": ["W 0.44", "Ir 0.17", "W 0.12", "Se 0.06", "Se 0.06", "W 0.05"], "Bader_charges_e": ["Ir +0.02"], "one_electron_levels_in_the_gap_eV": {"HSE06": ["0.48: up, filled, 61% on W, 33% on Se, 7% on Ir", "0.82: up, filled, 55% on W, 31% on Se, 14% on Ir", "1.83: up, empty, 45% on W, 41% on Se, 14% on Ir", "2.07: up, empty, 63% on Se, 27% on Ir, 10% on W", "0.50: down, filled, 61% on W, 32% on Se, 7% on Ir", "1.67: down, empty, 56% on W, 31% on Se, 14% on Ir", "1.94: down, empty, 46% on W, 41% on Se, 13% on Ir"], "r²SCAN+rVV10 with spin–orbit coupling": ["0.33 (×2): filled", "0.59: filled", "0.96: empty", "1.17: empty", "1.28: empty", "1.33 (×2): empty"]}, "nearest_atoms": ["Ir 0.00 0.00 0.00", "Se 1.60 -1.22 -1.52", "Se 1.60 -1.22 1.52", "Se -1.47 -1.27 -1.56", "Se -1.47 -1.28 1.56", "Se 0.09 1.74 1.71", "Se 0.09 1.74 -1.71", "W -1.55 2.59 0.00", "W 1.73 2.61 0.00", "W -3.23 -0.33 0.00", "W 3.44 -0.32 0.00", "W 1.69 -3.29 0.00", "W -1.53 -3.31 0.00"], "next_states_found": [{"higher_by_eV": {"HSE06": 0.1}, "net_spin_μB": 1, "structure": "One Ir lies 0.27 Å along the normal and 0.52 Å sideways from a site of W, with 5 Se at 2.40, 2.42, 2.44, 2.50 and 2.53 Å and 4 W at 2.88, 2.98, 3.14 and 3.60 Å. From it, that site's other neighbours are 1 Se at 3.47 Å."}, {"higher_by_eV": {"HSE06": 0.28}, "net_spin_μB": 3, "structure": "One Ir lies 0.10 Å along the normal and 0.41 Å sideways from a site of W, with 6 Se at 2.44 (×2), 2.47 (×2), 2.60 and 2.94 Å and 4 W at 2.98 (×2) and 3.41 (×2) Å."}]}, {"charge": -1, "method": "HSE06", "net_spin_μB": 0, "structure": "One Ir lies 0.26 Å along the normal and 0.61 Å sideways from a site of W, with 5 Se at 2.41 (×2), 2.44, 2.47 and 2.54 Å and 3 W at 2.82, 2.95 and 3.10 Å. From it, that site's other neighbours are 1 Se at 3.48 Å.", "Bader_charges_e": ["Ir -0.04"], "one_electron_levels_in_the_gap_eV": {"HSE06": ["0.47: filled, 74% on Se, 17% on W, 9% on Ir", "0.66: filled, 61% on W, 34% on Se, 5% on Ir", "1.75: empty, 57% on W, 32% on Se, 11% on Ir"], "r²SCAN+rVV10 with spin–orbit coupling": ["0.26 (×2): filled", "0.47 (×2): filled", "1.09 (×2): empty"]}, "charge_correction_eV": 0.75, "nearest_atoms": ["Ir 0.00 0.00 -0.28", "Se 2.13 -0.86 -1.35", "Se 0.69 1.62 1.45", "Se -1.32 -1.16 -1.92", "Se -1.17 -1.03 1.56", "Se 0.67 1.85 -1.73", "W -2.81 -0.16 -0.13", "Se 2.48 -1.07 1.91", "W -1.00 2.77 -0.09", "W -1.13 -2.87 -0.06", "W 2.31 -2.86 0.14", "W 2.39 2.80 -0.01", "W 3.99 0.00 0.14", "Se -2.71 1.82 -1.73", "Se -2.68 1.78 1.54"], "next_states_found": [{"higher_by_eV": {"HSE06": 0.14}, "net_spin_μB": 0, "structure": "One Ir lies 0.27 Å along the normal and 0.65 Å sideways from a site of W, with 5 Se at 2.42 (×2), 2.45 (×2) and 2.56 Å and 4 W at 2.82 (×2) and 3.46 (×2) Å. From it, that site's other neighbours are 1 Se at 3.53 Å. Its moments are opposed (a broken-symmetry state), so this isn't a true gap between multiplets."}, {"higher_by_eV": {"HSE06": 0.18}, "net_spin_μB": 2, "structure": "One Ir lies 0.28 Å along the normal and 0.62 Å sideways from a site of W, with 5 Se at 2.42 (×2), 2.45 (×2) and 2.55 Å and 4 W at 2.84 (×2) and 3.46 (×2) Å. From it, that site's other neighbours are 1 Se at 3.52 Å."}]}, {"charge": -2, "method": "HSE06", "net_spin_μB": 1, "structure": "One Ir lies 0.27 Å along the normal and 0.71 Å sideways from a site of W, with 5 Se at 2.42 (×4) and 2.56 Å and 4 W at 2.77, 2.81, 3.42 and 3.61 Å. From it, that site's other neighbours are 1 Se at 3.54 Å.", "largest_moments_μB": ["W 0.28", "W 0.28", "Ir 0.13", "W 0.13", "W -0.10", "Se 0.06", "W 0.05"], "Bader_charges_e": ["Ir -0.01"], "one_electron_levels_in_the_gap_eV": {"HSE06": ["0.54: up, filled, 77% on Se, 17% on W, 7% on Ir", "0.74: up, filled, 55% on W, 37% on Se, 8% on Ir", "1.04: up, filled, 56% on W, 33% on Se, 11% on Ir", "0.08: down, filled, 59% on W, 33% on Se, 9% on Ir", "0.59: down, filled, 76% on Se, 17% on W, 8% on Ir", "0.91: down, filled, 59% on W, 34% on Se, 6% on Ir", "1.76: down, empty, 59% on W, 32% on Se, 9% on Ir"], "r²SCAN+rVV10 with spin–orbit coupling": ["0.33: filled", "0.38: filled", "0.51: filled", "0.68: filled", "0.81: filled", "1.09: empty"]}, "charge_correction_eV": 3.02, "nearest_atoms": ["Ir 0.00 0.00 0.30", "Se 1.99 -1.27 1.31", "Se -0.97 -1.39 -1.44", "Se 0.61 1.74 1.86", "Se -1.17 -1.51 1.79", "Se 0.59 1.53 -1.50", "W -1.04 2.56 0.13", "W -2.76 -0.49 0.11", "Se 2.36 -1.48 -1.89", "W 3.88 -0.45 -0.14", "W 2.21 -3.34 -0.14", "W 2.26 2.55 0.06", "Se -2.72 1.49 1.74", "W -1.09 -3.43 0.04", "Se -2.67 1.47 -1.53"]}], "lowest_neutral_shapes_of_the_search": [{"method": "r²SCAN+rVV10, roughly, in the small cell", "above_the_lowest_eV": 0.0, "net_spin_μB": 1, "structure": "One Ir lies 0.31 Å sideways from a site of W, with 6 Se at 2.45 (×2), 2.50 (×2) and 2.53 (×2) Å and 4 W at 3.04, 3.13, 3.28 and 3.47 Å."}, {"method": "r²SCAN+rVV10, roughly, in the small cell", "above_the_lowest_eV": 0.06, "net_spin_μB": 1, "structure": "One Ir lies 0.27 Å along the normal and 0.52 Å sideways from a site of W, with 5 Se at 2.40, 2.44 (×2), 2.51 and 2.53 Å and 4 W at 2.88, 2.97, 3.18 and 3.58 Å. From it, that site's other neighbours are 1 Se at 3.45 Å."}, {"method": "r²SCAN+rVV10, roughly, in the small cell", "above_the_lowest_eV": 0.11, "net_spin_μB": 1, "structure": "One Ir lies 0.10 Å along the normal and 0.43 Å sideways from a site of W, with 6 Se at 2.42 (×2), 2.49, 2.53, 2.56 and 2.95 Å and 4 W at 2.94, 3.07, 3.14 and 3.50 Å."}, {"method": "r²SCAN+rVV10, roughly, in the small cell", "above_the_lowest_eV": 0.27, "net_spin_μB": 3, "structure": "One Ir lies 0.07 Å along the normal and 0.43 Å sideways from a site of W, with 6 Se at 2.45 (×2), 2.48 (×2), 2.66 and 2.91 Å and 4 W at 2.96 (×2), 3.41 and 3.43 Å."}], "run_times": ["r²SCAN+rVV10 single point in our DFT code (48 atoms): 18 s on 4 vCPUs (AMD EPYC).", "r²SCAN+rVV10 rough relaxations of the search, up to eight in turn, in our DFT code, 20 runs (48 atoms): 104 to 2,315 s each on 4 vCPUs (AMD EPYC, Intel Xeon).", "relaxations with a learned potential, and not DFT (48 atoms): 10 s on one shared H100.", "relaxations with the learned potential PET-MAD, and not DFT (48 atoms): 90 s on 16 vCPUs (AMD EPYC).", "r²SCAN+rVV10 single point in our DFT code, 7 runs (108 atoms): 47 to 201 s each on 16 vCPUs (AMD EPYC, Intel Xeon).", "r²SCAN+rVV10 relaxation in our DFT code, 13 runs (108 atoms): 70 to 420 s each on 16 vCPUs (AMD EPYC, Intel Xeon).", "HSE06 single point in our DFT code (108 atoms): 14 s on one H200.", "HSE06 relaxation in our DFT code, 19 runs (108 atoms): 12 to 24 s each on one H200.", "HSE06 relaxation in our DFT code (108 atoms): 25 s on one H100.", "HSE06 search for a lower electronic state in our DFT code, 4 runs (108 atoms): 40 to 58 s each on one H200.", "r²SCAN+rVV10 search for a lower electronic state in our DFT code, 6 runs (108 atoms): 349 to 1,015 s each on 16 vCPUs (AMD EPYC, Intel Xeon).", "screened hybrid single point in our DFT code (108 atoms): 36 s on one H200.", "screened hybrid single point with a search for a lower electronic state in our DFT code, 4 runs (108 atoms): 61 to 166 s each on one H200.", "rev-vdW-DF2 single point in our DFT code (108 atoms): 27 s on 16 vCPUs (AMD EPYC).", "rev-vdW-DF2 relaxation with a search for a lower electronic state in our DFT code, 5 runs (108 atoms): 93 to 236 s each on 16 vCPUs (AMD EPYC, Intel Xeon).", "r²SCAN+rVV10 spin–orbit single point in our DFT code (108 atoms): 15 s on one H200.", "r²SCAN+rVV10 spin–orbit single point with a search for a lower electronic state in our DFT code, 4 runs (108 atoms): 24 to 56 s each on one H200.", "screened hybrid single point with a search for a lower electronic state in our DFT code (108 atoms): 8,213 s on 16 vCPUs (Intel Xeon).", "r²SCAN+rVV10 spin–orbit single point with a search for a lower electronic state in our DFT code (108 atoms): 410 s on 32 vCPUs (AMD EPYC).", "HSE06 search for a lower electronic state in our DFT code, 2 runs (108 atoms): 45 to 49 s each on one H100."]}